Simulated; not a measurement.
{"formula": "C8H10N4O2", "space_group": "P-1", "property": "refractive index and optical absorption", "method": {"name": "r²SCAN+rVV10 by independent particles, moved to HSE06's gap, without excitons, local fields, phonons or spin–orbit coupling", "program": "dft", "known_error": "In our tests on three crystals of molecules or rare-gas atoms the refractive index was 6 to 9% too high, partly because their relaxed cells are denser than the measured ones."}, "notes": ["Local fields, which are strong in a molecule or a molecular ion, would lower the index most along its bonds, and can halve the birefringence, though they hardly changed a carbonate's.", "The onsets rest on HSE06's gap, which is too narrow in such crystals, and leave out excitons, which lower a real edge and so take back much of that error, or reverse it. In our two tests, that gap lay 0.3 and 0.4 eV above the measured edge of absorption."], "caution": "The crystal's structure or ground state is in some doubt; see the notes after the results.", "values": {"refractive_index_at_long_wavelengths": 2.02, "electronic_permittivity": 4.09, "refractive_index_at_589_nm": 2.39, "refractive_index_at_589_nm_by_polarisation": {"at 24° from b": 1.53, "at 27° from a": 1.92, "at 45° from c": 3.32}, "birefringence_at_long_wavelengths": 1.043, "birefringence_at_589_nm": 1.793, "abbe_number": null, "onset_of_direct_absorption_at_1_per_μm_eV": 2.55, "onset_above_band_gap_eV": 0.03, "onset_of_direct_absorption_at_10_per_μm_eV": 2.56, "direct_absorption_at_589_nm_per_μm": 0, "efficiency_of_an_ideal_solar_cell_0.5_μm_thick_by_direct_absorption_percent": 11.4}, "structure": {"cell": {"a": 5.835, "b": 7.307, "c": 10.088, "alpha": 100.83, "beta": 92.8, "gamma": 94.26}, "sites": [["C", "2i", 0.0692, 0.3781, 0.1535], ["C", "2i", 0.0891, 0.8444, 0.0931], ["C", "2i", 0.1404, 0.2293, 0.9254], ["C", "2i", 0.1606, 0.6993, 0.8677], ["C", "2i", 0.2178, 0.3408, 0.0475], ["C", "2i", 0.2395, 0.8093, 0.99], ["C", "2i", 0.2486, 0.7253, 0.5071], ["C", "2i", 0.3499, 0.2746, 0.5699], ["H", "2i", 0.1435, 0.6113, 0.5364], ["H", "2i", 0.2541, 0.1987, 0.8438], ["H", "2i", 0.2761, 0.6705, 0.7869], ["H", "2i", 0.1336, 0.8122, 0.4629], ["H", "2i", 0.2505, 0.356, 0.6446], ["H", "2i", 0.3477, 0.8084, 0.5948], ["H", "2i", 0.2848, 0.281, 0.4678], ["H", "2i", 0.3341, 0.1282, 0.5809], ["H", "2i", 0.3935, 0.4024, 0.0628], ["H", "2i", 0.4158, 0.869, 1.0067], ["O", "2i", 0.0344, 0.9996, 0.3078], ["O", "2i", 0.3801, 0.0124, 0.2378], ["N", "2i", 0.1302, 0.4918, 0.2788], ["N", "2i", 0.1725, 0.9589, 0.2203], ["N", "2i", 0.3477, 0.5419, 0.2957], ["N", "2i", 0.4107, 0.6526, 0.4098]], "relaxed_in": "r²SCAN+rVV10", "starting_structure": "a measured one from the Crystallography Open Database"}, "ground_state": {"method": "r²SCAN+rVV10", "program": "dft", "energy_above_hull_meV_per_atom": 390, "magnetic_order": "none"}, "notes_on_the_results": {"notes": ["Every transition is moved up by 0.68 eV, which makes the least direct gap 2.55 eV, as in HSE06. The band gap in HSE06 is 2.53 eV, and without phonons nothing is absorbed between the two.", "The transition across r²SCAN+rVV10's least direct gap, at Γ, is allowed: its Kane energy 2|p|²/m is 1.34 eV, as a mean over polarisations.", "Some polarisation reaches 1 per μm at 2.55 eV, and each has done so by 3.39 eV. But they don't all reach it at once until 4.16 eV.", "Up to 10 eV, the mean ε₂, smoothed by 0.1 eV, has 5 peaks, of which the lowest in energy and the most prominent are 9.8 at 2.9 eV, 3.3 at 5.3 eV, 1.7 at 5.8 eV and 1.9 at 6.9 eV.", "The mean index rises by 1.2573 from 656 to 486 nm, for an Abbe number of 1.1, which doesn't count, since the crystal absorbs at or near those wavelengths.", "Sunlight (AM1.5G) offers 5.9 mA/cm² above the band gap of 2.53 eV, of which a film 500 nm thick on a mirror, with no reflection at its front, absorbs 5.6. With only the radiative loss of a perfect absorber with that gap, a film's efficiency would be 11.4%.", "The remaining notes are on the crystal's structure and ground state.", "Its volume ends 10% smaller than in the measured structure from which it began. The calculation leaves out thermal and zero-point expansion.", "In our tests on crystals of molecules, so narrow a gap in r²SCAN+rVV10 was typically 25 to 40% narrower than HSE06's, which may itself be too narrow."]}, "run_times": {"this_property": ["HSE06 single point with band energies (48 atoms, 24 k-points, bands at 5 k-points): 44 s on 16 vCPUs (Intel Xeon).", "r²SCAN+rVV10 single point with independent-particle optics (48 atoms, 48 k-points, 12-point k-mesh for the optics, 182 bands, k·p interpolation between the k-points): 39 s on 16 vCPUs (Intel Xeon).", "r²SCAN+rVV10 single point with independent-particle optics (48 atoms, 48 k-points, 1 k-point for the optics, 61 empty bands): 32 s on 16 vCPUs (Intel Xeon).", "Together these used 31 vCPU-minutes."]}}